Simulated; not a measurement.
{"material": "Al(001) on ZrO₂(210) (polar orthorhombic hafnia structure)", "family": "metal films on ceramics with which they would react", "design": {"metal": "Al(001)", "substrate": "o-ZrO2(210)"}, "interface": "Al(001) on ZrO₂(210) (polar orthorhombic hafnia structure)", "metal_structure": "fcc", "model": "A clean film on a clean face, at 0 K. It is strained to a common cell with at least six of its atoms to a layer, and never to a smaller one or a multiple of that, even where the two lattices match, so it usually meets the face at many different sites. The work of adhesion is the work to part them, or twice the metal's surface energy if that is less. The contact angle follows from it by the Young–Dupré equation.", "method": "r²SCAN+rVV10 with PAW at 450 eV, in the DFT code. The learned potential PET-MAD searched for the face's reconstruction and the film's placing, and DFT relaxed the lowest that it found, with the ceramic's lower half held and the film's outer layers rigid. There is no dipole correction. Each material's crystal and surface energy, and an insulator's band edges, were calculated once beforehand, and aren't among this design's timed runs.", "check_against_measurements": {"summary": "This method failed its check. On 45 pairs that would react, changes in the work of adhesion were 1.3 J/m² from those of liquid drops, mostly read at second hand, where 0.45 was allowed and predicting none gives 0.94. Under half of the large changes had the right sign. The drops' works were divided by 0.78, for temperature. A real drop lies on the products of its reaction, while this film lies on the unreacted crystal. The angle was not scored, and the height and any barrier are unchecked.", "properties": {}}, "known_limit": "The work to part is the strained film's, while the metal's surface energy is the unstrained one. The contact angle, the cap on the work of adhesion and any interface energy therefore mix the two, and may be biased where the strain changes the film's area by over 5%, as it does in this cell. The size of that bias wasn't calculated.", "warnings": ["To fit the cell, the film is strained by over 7% in one direction, far more than a thick film would hold. The work to part is that strained film's, while the metal's surface energy, which sets the contact angle and caps the work of adhesion, is the unstrained one."], "caution": "Some of these results are doubtful; see the notes after them.", "work_of_adhesion_J_per_m2": 1.26, "work_to_part_J_per_m2": 1.26, "work_to_part_before_sides_relax_J_per_m2": 1.65, "work_to_part_by_PET_MAD_J_per_m2": 1.22, "given_back_as_sides_relax_J_per_m2": {"film": 0.1, "ceramic": 0.28}, "contact_angle_degrees": 87, "metal_surface_energy_J_per_m2": 1.2, "ceramic_surface_energy_mean_of_both_faces_J_per_m2": 1.75, "first_layer_above_highest_ceramic_atom_angstrom": 2.06, "first_layer_to_nearest_ceramic_atom": {"Al–O": {"least_angstrom": 1.8, "mean_angstrom": 2.97, "film_atoms": 8, "film_atoms_near_the_least": 2, "near_means_within_angstrom": 0.35}, "Al–Zr": {"least_angstrom": 3.08, "mean_angstrom": 3.38, "film_atoms": 8, "film_atoms_near_the_least": 6, "near_means_within_angstrom": 0.35}}, "in_the_top_angstrom_of_a_cell_of_the_bare_face": "4 O and 2 Zr", "area_angstrom2": 58.0, "film_principal_strains": [0.0114, -0.0988], "angle_as_laid_between_film_shortest_in_plane_bond_and_face_shortest_repeat_degrees": 0.0, "k_mesh": [5, 2, 1], "electron_barrier_with_HSE06_edges_eV": 1.6, "ceramic_HSE06_gap_on_its_mesh_eV": 5.52, "barrier_range_over_the_middle_atoms_eV": 0.65, "barrier_definition": "The bulk's HSE06 conduction edge, lined up on the electrostatic potential at the slab's middle atoms, less the slab's r²SCAN+rVV10 Fermi level. The range is the span of those atoms' line-ups. That span is between single sites of a thin, relaxed slab, and isn't the mean's error. In 173 test designs the innermost atoms alone moved the mean by at most about 0.25 eV.", "bulk_HSE06_and_r2SCAN_edges_seconds_on_16_CPUs": 137, "crystals": ["ZrO₂ is indexed in Pca21, with a = 5.271 Å, b = 5.061 Å, c = 5.084 Å, as DFT relaxed it. It started from the Materials Project's entry mp-556605, which PET-MAD relaxed first."], "structure_relaxed_by_PET_MAD": {"cell_angstrom": [[0.0, 5.084, 0.0], [-11.413, 0.0, 0.0], [0.0, 0.0, 28.688]], "elements": ["O", "Zr", "Zr", "O", "O", "O", "O", "O", "O", "Zr", "Zr", "O", "O", "Zr", "Zr", "O", "O", "O", "O", "O", "O", "Zr", "Zr", "O", "O", "Zr", "Zr", "O", "O", "O", "O", "O", "O", "Zr", "Zr", "O", "O", "Zr", "Zr", "O", "O", "O", "O", "O", "O", "Zr", "Zr", "O", "Al", "Al", "Al", "Al", "Al", "Al", "Al", "Al", "Al", "Al", "Al", "Al", "Al", "Al", "Al", "Al", "Al", "Al", "Al", "Al", "Al", "Al", "Al", "Al", "Al", "Al", "Al", "Al", "Al", "Al", "Al", "Al"], "positions_angstrom": [[-1.14, 0.905, 5.537], [-11.19, 2.089, 6.309], [-5.427, 0.148, 6.143], [-6.975, 1.186, 5.5], [-3.834, 1.357, 6.306], [-3.708, 3.948, 6.546], [-9.582, 0.937, 6.485], [-9.53, 3.463, 6.622], [-6.193, 3.498, 6.89], [-7.883, 2.297, 6.917], [-2.206, 0.11, 7.046], [-0.918, 3.475, 7.254], [-5.745, 0.954, 7.963], [-4.341, 2.63, 7.973], [-9.827, 4.919, 8.22], [-0.275, 0.998, 8.043], [-8.247, 1.211, 8.626], [-8.144, 3.771, 8.846], [-2.832, 1.285, 8.72], [-2.765, 3.809, 9.026], [-10.61, 3.28, 9.332], [-1.084, 2.549, 9.271], [-6.64, 0.007, 9.559], [-5.507, 3.253, 9.575], [-10.09, 0.754, 10.325], [-8.91, 2.498, 10.346], [-3.012, 0.044, 10.598], [-4.903, 0.76, 10.589], [-1.373, 1.303, 10.925], [-1.252, 3.849, 11.143], [-7.386, 1.208, 11.097], [-7.265, 3.743, 11.28], [-3.78, 3.544, 11.887], [-5.626, 2.449, 11.651], [-11.138, 0.031, 11.936], [-9.754, 3.455, 12.005], [-3.192, 0.929, 12.698], [-1.903, 2.631, 12.74], [-7.601, 4.898, 12.912], [-9.344, 0.904, 13.053], [-5.99, 1.003, 13.266], [-5.914, 3.57, 13.412], [-0.424, 1.353, 13.342], [-0.329, 3.839, 13.573], [-8.476, 3.679, 14.429], [-10.202, 2.578, 13.877], [-4.388, 4.792, 13.758], [-2.916, 3.396, 14.408], [-18.334, 6.133, 16.68], [-15.468, 5.974, 16.608], [-12.615, 6.02, 16.664], [-21.16, 6.111, 16.649], [-16.972, 8.614, 16.682], [-14.061, 8.507, 16.181], [-11.26, 8.63, 16.687], [-19.731, 8.703, 16.219], [-19.746, 6.946, 18.846], [-16.863, 6.901, 18.86], [-14.057, 6.926, 18.805], [-11.189, 6.903, 18.859], [-18.455, 4.367, 18.937], [-15.56, 4.34, 18.911], [-12.756, 4.348, 18.946], [-9.846, 4.354, 18.915], [-17.424, 5.593, 21.193], [-14.571, 5.593, 21.193], [-11.718, 5.593, 21.193], [-20.278, 5.593, 21.193], [-17.424, 8.135, 21.193], [-14.571, 8.135, 21.193], [-11.718, 8.135, 21.193], [-20.278, 8.135, 21.193], [-18.851, 6.864, 23.188], [-15.998, 6.864, 23.188], [-13.145, 6.864, 23.188], [-10.292, 6.864, 23.188], [-18.851, 4.322, 23.188], [-15.998, 4.322, 23.188], [-13.145, 4.322, 23.188], [-10.292, 4.322, 23.188]]}, "structure_relaxed_by_DFT": {"cell_angstrom": [[0.0, 5.084, 0.0], [-11.413, 0.0, 0.0], [0.0, 0.0, 28.688]], "elements": ["O", "Zr", "Zr", "O", "O", "O", "O", "O", "O", "Zr", "Zr", "O", "O", "Zr", "Zr", "O", "O", "O", "O", "O", "O", "Zr", "Zr", "O", "O", "Zr", "Zr", "O", "O", "O", "O", "O", "O", "Zr", "Zr", "O", "O", "Zr", "Zr", "O", "O", "O", "O", "O", "O", "Zr", "Zr", "O", "Al", "Al", "Al", "Al", "Al", "Al", "Al", "Al", "Al", "Al", "Al", "Al", "Al", "Al", "Al", "Al", "Al", "Al", "Al", "Al", "Al", "Al", "Al", "Al", "Al", "Al", "Al", "Al", "Al", "Al", "Al", "Al"], "positions_angstrom": [[-1.14, 0.905, 5.537], [-11.19, 2.089, 6.309], [-5.427, 0.148, 6.143], [-6.975, 1.186, 5.5], [-3.834, 1.357, 6.306], [-3.708, 3.948, 6.546], [-9.582, 0.937, 6.485], [-9.53, 3.463, 6.622], [-6.193, 3.498, 6.89], [-7.883, 2.297, 6.917], [-2.206, 0.11, 7.046], [-0.918, 3.475, 7.254], [-5.745, 0.954, 7.963], [-4.341, 2.63, 7.973], [-9.827, 4.919, 8.22], [-0.275, 0.998, 8.043], [-8.247, 1.211, 8.626], [-8.144, 3.771, 8.846], [-2.832, 1.285, 8.72], [-2.765, 3.809, 9.026], [-10.61, 3.28, 9.332], [-1.084, 2.549, 9.271], [-6.64, 0.007, 9.559], [-5.507, 3.253, 9.575], [-10.095, 0.741, 10.29], [-8.911, 2.487, 10.357], [-3.009, 0.048, 10.614], [-4.905, 0.759, 10.558], [-1.364, 1.294, 10.902], [-1.258, 3.84, 11.134], [-7.386, 1.211, 11.075], [-7.258, 3.747, 11.274], [-3.79, 3.559, 11.885], [-5.632, 2.434, 11.666], [-11.134, 0.016, 11.933], [-9.736, 3.449, 11.994], [-3.225, 0.961, 12.653], [-1.91, 2.633, 12.752], [-7.619, 4.855, 12.933], [-9.356, 0.889, 12.992], [-6.0, 0.975, 13.225], [-5.928, 3.544, 13.416], [-0.436, 1.338, 13.317], [-0.318, 3.826, 13.549], [-8.499, 3.658, 14.424], [-10.202, 2.543, 13.875], [-4.39, 4.781, 13.728], [-2.899, 3.433, 14.396], [-18.37, 6.108, 16.552], [-15.491, 6.02, 16.529], [-12.67, 6.04, 16.549], [-21.198, 6.081, 16.587], [-17.008, 8.601, 16.596], [-14.103, 8.572, 16.188], [-11.313, 8.645, 16.643], [-19.78, 8.682, 16.225], [-19.772, 6.986, 18.712], [-16.907, 6.893, 18.752], [-14.09, 6.96, 18.693], [-11.236, 6.908, 18.763], [-18.493, 4.384, 18.848], [-15.609, 4.343, 18.826], [-12.818, 4.37, 18.878], [-9.904, 4.368, 18.86], [-17.337, 5.617, 21.105], [-14.484, 5.617, 21.105], [-11.631, 5.617, 21.105], [-20.19, 5.617, 21.105], [-17.337, 8.159, 21.105], [-14.484, 8.159, 21.105], [-11.631, 8.159, 21.105], [-20.19, 8.159, 21.105], [-18.764, 6.888, 23.1], [-15.911, 6.888, 23.1], [-13.057, 6.888, 23.1], [-10.204, 6.888, 23.1], [-18.764, 4.346, 23.1], [-15.911, 4.346, 23.1], [-13.057, 4.346, 23.1], [-10.204, 4.346, 23.1]]}, "notes_on_the_results": {"warnings": ["The first layer's atoms have moved sideways against one another by 0.7 Å in rms, so that layer has turned or rearranged under the rest of the film, and the results are for that structure. In PET-MAD this placing takes 1.22 J/m² to part, against a median of 1.21 for all 16.", "By PET-MAD's energies of known phases, these two would react, by 0.25 eV an atom. This is their contact before any new phase has grown."]}, "run_times": ["search of a film's placings with PET-MAD (80 atoms): 106 s on 16 vCPUs (AMD EPYC).", "r²SCAN+rVV10 relaxation of a slab, 5 runs (32 to 80 atoms): 30 to 196 s each on 16 vCPUs (Intel Xeon).", "r²SCAN+rVV10 levels of a slab (80 atoms): 27 s on 16 vCPUs (Intel Xeon)."]}